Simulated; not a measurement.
{"series": "Ru(hfac)2(CO)2* + O* → Ru(hfac)2(CO)* + CO2* (hfac is hexafluoroacetylacetonate, C5HO2F6) on Ru(0001)", "what_changes": "the layer that covers the face", "about": "These values are gathered from the members' own records, and the series may have further members that aren't given here. A pair of members is compared in the methods that have both. The methods disagree on it if two put it in opposite orders, each by more than any stated margin, and it's otherwise too close to tell if one is within that margin. Signs are counted likewise. A percentage is null where the mean size is within the margin. Agreement between methods doesn't show that they're right.", "quantities": [{"quantity": "the top above the reactants, in eV", "methods_and_checks": ["Plane-wave PAW DFT. rev-vdW-DF2 made the structures and vibrations, from starts that learned potentials proposed, and r²SCAN+rVV10, optB88-vdW and RPBE are single points on those structures. optB88-vdW is close kin to rev-vdW-DF2, so their agreement shows little. RPBE has no dispersion, so it binds large fragments too weakly, to the slab and to each other. A star marks what is adsorbed. Energies are electronic, with no zero-point energy unless they say so. PET-MAD ran with D3 dispersion. A covered cell keeps its whole layer, and no barrier to getting through that is counted. Against 15 barriers of small molecules on Ru, Rh, Ir and NiAl, derived from measurements (three are those of functionals that match molecular beams, one of them RPBE), the mean absolute error was 0.41 eV (46% of the mean size) in rev-vdW-DF2, 0.50 (55%) in r²SCAN+rVV10, 0.35 (39%) in optB88-vdW and 0.16 (18%) in RPBE. On average rev-vdW-DF2 put the 7 from the gas 0.56 eV (77%) too low, the 5 splittings on the surface 0.29 eV (31%) too low and the 3 recombinations 0.28 eV (22%) too high. In rev-vdW-DF2, 29 differences between them of over 0.2 eV (0.87 on average) were 58% off, and 86% had the right sign. So rev-vdW-DF2 missed our pass mark (0.2 eV and 25%, with differences under 50% off and 85% right in sign). RPBE met it. Trends between faces are barely tested. No measured case had a halogen, a precursor or a large ligand, or was on Mo or a silicide. That check is of clean faces. Among spectators only two values were checked, water's binding among O on Ru and CO's barrier to burning among O on Rh (with 0.44 of a layer, against the measured 0.5), and the mean absolute error was 0.18 eV (20% of the mean size) in rev-vdW-DF2, 0.33 (37%) in r²SCAN+rVV10, 0.18 (21%) in optB88-vdW and 0.27 (30%) in RPBE. These are too few for a pass."], "members": [{"member": "none", "rev-vdW-DF2": 1.94, "r²SCAN+rVV10": 2.24, "optB88-vdW": 1.98, "RPBE": 1.18}, {"member": "O*, 8 in the cell, or 5.0 a nm²", "note": "Its own record lists doubts.", "rev-vdW-DF2": 1.92, "r²SCAN+rVV10": 2.11, "optB88-vdW": 1.9, "RPBE": 1.88}], "agreement": {"margin": 0.05, "all methods but RPBE": {"on_each_member's_sign": {"agree": 2, "disagree": 0}, "on_each_pair's_order": {"agree": 0, "disagree": 0, "too_close_to_tell": 1}}, "all methods": {"on_each_member's_sign": {"agree": 2, "disagree": 0}, "on_each_pair's_order": {"agree": 0, "disagree": 1}}, "r²SCAN+rVV10 against rev-vdW-DF2": {"on_each_member's_sign": {"agree": 2, "disagree": 0}, "on_each_pair's_order": {"agree": 0, "disagree": 0, "too_close_to_tell": 1}, "mean_difference": 0.245, "mean_absolute_difference_as_percent_of_the_mean_size": 12.7, "mean_absolute_difference_in_changes_between_members_as_percent_of_their_mean_size": null}, "optB88-vdW against rev-vdW-DF2": {"on_each_member's_sign": {"agree": 2, "disagree": 0}, "on_each_pair's_order": {"agree": 0, "disagree": 0, "too_close_to_tell": 1}, "mean_difference": 0.01, "mean_absolute_difference_as_percent_of_the_mean_size": 1.6, "mean_absolute_difference_in_changes_between_members_as_percent_of_their_mean_size": null}, "RPBE against rev-vdW-DF2": {"on_each_member's_sign": {"agree": 2, "disagree": 0}, "on_each_pair's_order": {"agree": 0, "disagree": 0, "too_close_to_tell": 1}, "mean_difference": -0.4, "mean_absolute_difference_as_percent_of_the_mean_size": 20.7, "mean_absolute_difference_in_changes_between_members_as_percent_of_their_mean_size": null}}}]}